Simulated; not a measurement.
{"material": "amorphous As₂₇Ge₉Te₆₄", "family": "chalcogenide glasses", "design": {"Ge": 9, "As": 27, "Sb": 0, "Si": 0, "Ga": 0, "chalcogens": {"Te": 100}}, "nominal_atomic_percent": {"As": 27, "Ge": 9, "Te": 64.0}, "method": "A learned potential (a NEP fitted to r²SCAN-D3) cooled 16 melts of about 400 atoms from 1400 K at 0.5 K/ps in LAMMPS. The melts were cooled under 0.1 GPa, which was then released. The densities and neighbours are the potential's, at 300 K, over the 16 that stayed amorphous. The mean coordination counts an atom's neighbours, which lie within 1.18 times the sum of the covalent radii. The neighbours are counted in the same way. The rest are means over small cells, which the potential quenched faster. r²SCAN-D3 in the DFT code relaxed the atoms without spin, in a cell whose volume the potential had set, and HSE06 was run on the result. A gap lies between a cell's highest filled and lowest empty levels at Γ. The gap without tail states leaves about four orbitals per hundred atoms out of each band. The formation energy is from the elements' crystals, with no correction. The quench is many orders of magnitude faster than any real melt's, and the glass has no hydrogen or pores, so a deposited film may be denser or lighter. This composition may crystallise or unmix when it is really melted. In tests r²SCAN-D3 lowered the potential's resting cells by 20 to 75 meV/atom, so the potential's structures are approximate.", "check_against_measurements": {"summary": "This method's density was compared with 44 bulk chalcogenide glasses. It was 5% low on average and 12% low at worst, and a change between any two was off by 4.4% (root mean square). Between like glasses of one series it did no better than keeping the volume of an atom constant. The error follows the composition, for a reason that is unchecked. Ge–As–Se glasses with at most 25% Ge and at least 60% Se were 6 to 10% too light and GeS₂ 12%, while selenides with 33 to 40% Ge were within 2%, glasses with Ga within about 3%, and tellurides 0 to 5% too light. The number density is the same quantity over the known mean mass, so it has the same errors. No deposited film was compared, and nor was any gap, formation energy or coordination number.", "properties": {"density": {"bar": "met", "least_change_taken_as_resolved": "13%"}, "number density": {"bar": "met", "least_change_taken_as_resolved": "13%"}}}, "density_g_per_cm3": {"mean": 5.359, "standard_error": 0.006}, "atoms_per_nm3": {"mean": 29.763, "standard_error": 0.036}, "mean_coordination": {"mean": 2.579, "standard_error": 0.006}, "formation_energy_ev_per_atom": {"mean": 0.096, "standard_error": 0.002}, "r2scan_gap_ev": {"mean": 0.53, "standard_error": 0.06}, "r2scan_gap_without_tail_states_ev": {"mean": 0.994, "standard_error": 0.024}, "hse06_gap_ev": {"mean": 0.816, "standard_error": 0.083}, "hse06_gap_without_tail_states_ev": {"mean": 1.335, "standard_error": 0.027}, "each_glass_density_g_per_cm3": [5.367, 5.345, 5.322, 5.359, 5.327, 5.376, 5.34, 5.368, 5.415, 5.381, 5.324, 5.335, 5.387, 5.351, 5.378, 5.365], "neighbours": {"As": {"As": {"number": 1.005, "distance_angstrom": 2.517}, "Ge": {"number": 0.215, "distance_angstrom": 2.496}, "Te": {"number": 1.834, "distance_angstrom": 2.678}}, "Ge": {"As": {"number": 0.646, "distance_angstrom": 2.496}, "Ge": {"number": 0.066, "distance_angstrom": 2.521}, "Te": {"number": 3.267, "distance_angstrom": 2.642}}, "Te": {"As": {"number": 0.774, "distance_angstrom": 2.678}, "Ge": {"number": 0.459, "distance_angstrom": 2.642}, "Te": {"number": 0.949, "distance_angstrom": 2.891}}}, "small_cells": {"asked": 6, "relaxed": 6, "with_hse06": 6, "whose_relaxation_ended_early": 0, "with_crystalline_order": 0}, "run_times": ["a learned potential's quench at 0.5 K/ps in LAMMPS, 4 melts to a run, 4 runs (400 atoms): 4,526 to 5,447 s each on 4 vCPUs (AMD EPYC, Intel Xeon).", "a learned potential's quench of 6 small cells in LAMMPS (81 atoms): 200 s on 4 vCPUs (AMD EPYC).", "r²SCAN-D3 relaxation, 6 runs (81 to 82 atoms): 174 to 308 s each on 16 vCPUs (AMD EPYC, Intel Xeon).", "r²SCAN-D3 single point, 6 runs (81 to 82 atoms): 12 to 28 s each on 16 vCPUs (AMD EPYC, Intel Xeon).", "HSE06 single point, 6 runs (81 to 82 atoms): 34 to 125 s each on 16 vCPUs (AMD EPYC, Intel Xeon)."]}